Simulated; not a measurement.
{"formula": "Cu2HgSnTeS3", "space_group": "Cm", "property": "surface energy and work function", "of": {"face": "(2 0 -1)", "terminations": ["HgS2, with Sn at 0.14 Å beneath it as cut", "Cu2TeS, with Sn at 1.91 Å beneath it as cut"]}, "method": {"name": "r²SCAN on a slab", "program": "dft", "known_error": "In our r²SCAN tests, work functions were 0.2 eV too low on average and up to 0.7 (37 faces of 16 crystals), and five elements' mean surface energies within 21% of measurement; compounds' are untested."}, "notes": ["The surface stress is rough: in our test on one face of a metal, it went from 0.8 to 1.9 N/m with the mesh and the thickness.", "The cut breaks 4.3 Cu–S (2.33 Å), 2.2 Hg–S (2.60 Å) and 2.2 Sn–Te (2.74 Å) bonds per nm², for the two new faces together.", "The slab's two sides differ, so its energy and stress are their means, and any pair of numbers is in the order of the terminations.", "The slab is bare and stoichiometric. A learned potential (PET-OMat) chose its cut and starting positions, from which r²SCAN relaxed it, with its middle held. A reconstruction may have been missed, and no other thickness was tried.", "The values leave out spin–orbit coupling.", "The remaining notes are on the crystal's structure and ground state.", "r²SCAN puts Cu's and Ag's filled d levels too high, so such a compound's gap is typically 0.6 to 1.1 eV too narrow, and can close."], "caution": "Some of these results are doubtful; see the notes after them.", "values": {"mean_surface_energy_J_per_m2": 0.36, "work_function_eV": [5.2, 5.39], "mean_tensile_surface_stress_averaged_over_directions_N_per_m": 0.8, "outer_atoms_move_out_from_slab_middle_A": [{"Hg": -0.29, "S": -0.12}, {"S": 0.06, "Cu": -0.58, "Te": 0.38}]}, "structure": {"cell": {"a": 8.133, "b": 8.127, "c": 6.918, "beta": 125.11}, "sites": [["Cu", "4b", 0, 0.2234, 0], ["Hg", "2a", 0.4889, 0, 0.4655], ["Sn", "2a", 0.9668, 0, 0.4674], ["Te", "2a", 0.3774, 0, 0.7744], ["S", "2a", 0.8794, 0, 0.7538], ["S", "4b", 0.3453, 0.2612, 0.1969]], "relaxed_in": "r²SCAN", "starting_structure": "a calculated one from the Open Quantum Materials Database", "slab": {"atoms": 24, "thickness_A": 12.2, "surface_cell": {"a": 6.97, "b": 6.97, "gamma": 108.7}}}, "ground_state": {"method": "r²SCAN", "program": "dft", "energy_above_hull_meV_per_atom": 70, "magnetic_order": "none"}, "notes_on_the_results": {"notes": ["The atoms of so soft a crystal can stay where the learned potential left them, with forces under the limit, so the outer atoms' moves are unsure.", "Another cut of this face gives 0.38 J/m², as the mean of its two sides."]}, "run_times": {"this_property": ["The learned potential PET-OMat, first guess at the structure, which DFT may not use (8 atoms): 8 s on 4 vCPUs (Intel Xeon).", "The learned potential PET-OMat, screening and relaxations of candidate slabs, 3 runs (at most 112 atoms): from 62 s (1 face) to 2.8 min (13 faces) on 16 vCPUs, summing to 4.9 min.", "r²SCAN relaxation in a fixed cell (24 atoms, 49 k-points, cell with vacuum, 6 steps): 7 s on one H100 GPU.", "r²SCAN relaxation in a fixed cell, 5 runs (cell with vacuum): from 47 s (24 atoms, 36 k-points, 6 steps) to 3.9 min (48 atoms, 21 k-points, 9 steps) on 16 vCPUs (AMD EPYC), summing to 9.9 min.", "r²SCAN single point, 10 runs: from 29 s (8 atoms, 1,200 k-points) to 2.9 min (48 atoms, 48 k-points, cell with vacuum) on 16 vCPUs (AMD EPYC), summing to 14 min.", "r²SCAN single point (8 atoms, 1,024 k-points): 4 s on one H100 GPU.", "r²SCAN single point with band energies, 2 runs (cell with vacuum): 87 s (24 atoms, 100 k-points, bands at 38 k-points) and 3.4 min (48 atoms, 48 k-points, bands at 17 k-points) on 16 vCPUs (AMD EPYC).", "Together these used 9.1 vCPU-hours and 10 s of an H100.", "These runs were for 6 cuts of its faces together."]}}